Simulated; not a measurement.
{"material": "amorphous SiO₂/largely crystalline HfO₂ with an oxide layer of 50% Ba and 50% In", "family": "dipole layers between amorphous silica and largely crystalline hafnia", "design": {"dopant": "In", "codopant": "Ba", "share": 50}, "added_cations_1e14_per_cm2": {"Ba": 3.63, "In": 3.63}, "method": "Learned potentials made this structure. NEP89 quenched the two films, and PET-MAD relaxed them, and then, with every mass set to 25 u, melted the middle of the stack at 5000 K, held it at 3200 K for 4.5 ps, cooled it to 1400 K in 9 ps and then to 100 K, and relaxed it. r²SCAN at 500 eV (PAW, Γ point, dipole correction) then relaxed it for up to 12 steps, towards 0.12 eV/Å. Atoms tagged 0 stayed where the potentials put them, and those tagged 2 moved as one body. The undoped stacks' and crystalline oxides' values were calculated beforehand in the DFT code, with the same PAW files. A threshold shift is the vacuum step of a blank, which is the same stack with a layer of HfO₂, less this stack's.", "check_against_measurements": "This method missed its check: for six elements, differences between mean shifts were 0.32 V off, where 0.25 was allowed and predicting no change gives 0.44. That supports a large change's direction, and not its size. The other quantities are unchecked. No measured shift was compared for Ba. No measured shift was compared for In.", "limits": "There is no silicon channel, gate metal or fixed charge, and the layer was put at the interface by hand. The potentials have no explicit long-range electrostatics. PET-MAD's energies favour large dipoles more than r²SCAN's do, so it probably exaggerates differences between layers. The slab's free faces can set its gap. The melt's height is fixed by an assumed volume for each oxide, which the added thickness mostly repeats.", "note": "This is one small glass. Its step scatters from glass to glass by 0.6 to 1.2 V, depending on the layer, so only the mean of many is a prediction. A state's shares are as the DFT code divides it among the atoms, and another division would give other shares.", "zero_of_the_shifts": "The blank only adds HfO₂ to HfO₂, which should shift nothing, yet its vacuum step lies 0.26 ± 0.05 V from that of the stack with no layer, for an unknown cause. So the zero of these shifts is unsure by about that much, and those from the blank were mostly more negative than the measured ones.", "threshold_shift_of_all_cells_V": {"mean": -0.942, "standard_error": 0.076, "cells": 127, "mean_from_the_stack_with_no_layer": -0.672}, "r2SCAN": {"vacuum_step_hafnia_less_silica_eV": -0.256, "slab_gap_eV": 2.993, "highest_filled_state_shares": {"O": 0.95, "Si": 0.0, "Hf": 0.04, "Ba": 0.0, "In": 0.0}, "lowest_empty_state_shares": {"O": 0.58, "Si": 0.02, "Hf": 0.05, "Ba": 0.04, "In": 0.31}, "threshold_shift_V": -1.315, "largest_force_left_eV_per_angstrom": 0.039, "dopants": {"Ba": {"effective_coordination_number": 4.86, "oxygen_bond_angstrom": 2.687, "share_of_its_oxygens_on_Si": 0.53, "share_of_its_oxygens_on_Hf": 0.42}, "In": {"effective_coordination_number": 4.65, "oxygen_bond_angstrom": 2.123, "share_of_its_oxygens_on_Si": 0.19, "share_of_its_oxygens_on_Hf": 0.75}}, "Si_O_Si_bridges": 44, "oxygens_on_one_Si": 8, "O_O_bonds": 0}, "structure_from_the_learned_potentials": {"cell_angstrom": [10.5, 10.5, 29.0], "elements": "O Si Si O O Si Si O O Si O O O O O O Si Si O O O O O Si O O O O O Si O O Si Si Si O O O O O Si O Si O O Si O Si O O O O O O Si Si Si O Si O Si O O O O O Si Si Si O O O O O O O Hf O O Hf Hf O Hf O Hf O O Hf O O O Hf O O Hf O Hf O O Hf O O O O Hf O O O Hf Hf O O O Hf O Hf O Hf O O O Hf O Hf O Hf O O O Hf O O Hf O O Hf O Hf O O O Hf O O Ba O In Ba O O Ba In O O Ba O In O O O O In", "tags": "011101101001001000001100111100000101100011010011010001100011010011011000122121121211212112122221111211222212211222212111211221121211122122112122111111111111111111", "positions_angstrom": [[3.617, 1.126, 7.332], [1.526, 2.681, 13.343], [7.328, 0.66, 11.498], [8.121, 1.169, 10.178], [2.63, 7.328, 5.506], [3.674, 4.802, 12.889], [1.432, 1.311, 10.642], [6.095, 4.151, 5.742], [2.246, 4.138, 13.309], [1.507, 3.139, 6.128], [9.418, 0.23, 5.959], [2.417, 7.95, 10.24], [2.141, 4.634, 5.889], [0.182, 6.115, 5.951], [6.138, 3.088, 10.122], [10.441, 2.784, 5.796], [6.279, 2.517, 5.933], [1.749, 6.162, 6.282], [7.219, 9.412, 6.811], [8.988, 1.961, 7.882], [10.411, 8.216, 11.58], [8.468, 0.632, 12.655], [2.459, 2.173, 5.232], [8.832, 9.543, 6.912], [4.548, 3.628, 12.199], [5.169, 7.665, 11.146], [7.834, 7.648, 10.971], [2.366, 8.654, 13.028], [9.32, 8.074, 6.516], [2.61, 7.685, 8.601], [4.846, 8.746, 6.272], [6.202, 2.205, 7.532], [6.778, 5.261, 6.733], [6.445, 8.357, 10.399], [9.443, 6.507, 6.887], [0.163, 1.355, 9.675], [7.217, 4.074, 12.272], [1.699, 2.822, 7.723], [9.465, 6.393, 8.519], [7.808, 2.2, 5.481], [9.307, 10.253, 13.706], [3.416, 5.902, 11.69], [3.26, 8.761, 6.049], [9.149, 6.2, 12.805], [5.09, 1.649, 5.216], [9.194, 1.832, 6.258], [2.774, 1.722, 9.842], [1.122, 9.16, 12.107], [9.324, 9.931, 8.411], [4.34, 5.281, 14.306], [3.969, 6.852, 8.915], [2.619, 8.9, 7.527], [6.53, 4.688, 8.233], [2.56, 1.478, 13.731], [6.031, 3.175, 11.752], [3.077, 2.262, 8.359], [6.088, 8.315, 7.178], [6.265, 6.781, 6.688], [8.981, 7.652, 12.214], [1.064, 2.379, 11.8], [3.602, 1.123, 5.701], [6.188, 1.598, 12.135], [8.343, 5.433, 6.388], [1.749, 6.509, 7.889], [6.564, 9.831, 11.035], [8.66, 8.725, 13.471], [5.746, 3.326, 8.61], [9.261, 0.911, 9.066], [3.793, 7.026, 10.582], [5.972, 8.356, 8.811], [3.092, 10.142, 5.199], [4.138, 3.494, 8.459], [4.608, 9.982, 15.007], [0.151, 7.926, 21.778], [0.199, 9.677, 23.733], [9.307, 6.154, 19.731], [1.565, 9.675, 22.258], [1.287, 4.524, 18.182], [3.774, 7.734, 17.873], [6.814, 2.668, 22.276], [10.374, 7.962, 19.645], [5.403, 0.923, 21.788], [7.772, 2.676, 18.624], [1.755, 9.959, 15.997], [9.406, 4.419, 23.368], [1.164, 7.73, 18.02], [8.258, 9.673, 23.798], [10.387, 4.393, 19.644], [3.829, 4.551, 17.803], [7.925, 4.418, 21.99], [4.009, 2.751, 19.756], [6.814, 6.169, 22.276], [3.001, 9.673, 23.792], [8.26, 6.173, 23.798], [1.565, 2.674, 22.255], [8.985, 8.031, 18.074], [5.12, 7.861, 19.665], [1.231, 9.722, 19.949], [1.306, 6.22, 20.155], [6.817, 9.67, 22.272], [9.226, 9.672, 19.923], [6.499, 9.695, 20.064], [5.444, 2.669, 23.749], [5.398, 4.418, 21.79], [1.564, 6.175, 22.258], [2.68, 7.926, 21.974], [3.982, 6.118, 19.915], [7.928, 7.92, 21.985], [9.404, 7.921, 23.368], [5.194, 4.439, 19.654], [6.549, 6.097, 20.126], [5.4, 7.914, 21.789], [8.259, 2.668, 23.801], [9.406, 0.922, 23.367], [5.445, 6.167, 23.749], [2.814, 10.135, 14.352], [0.148, 4.424, 21.776], [4.951, 0.866, 19.675], [8.784, 0.941, 18.169], [7.92, 6.223, 16.247], [0.201, 2.674, 23.734], [2.484, 2.71, 18.346], [4.014, 9.546, 19.826], [4.147, 4.422, 23.37], [5.443, 9.671, 23.739], [2.521, 6.166, 18.521], [6.516, 4.37, 18.143], [2.682, 0.923, 21.972], [6.515, 2.704, 20.185], [4.147, 7.922, 23.37], [6.473, 7.765, 18.206], [6.257, 1.1, 18.134], [10.311, 0.909, 19.669], [2.678, 4.427, 21.974], [0.2, 6.173, 23.734], [7.712, 9.647, 18.404], [0.153, 0.928, 21.776], [4.148, 0.921, 23.369], [3.516, 0.884, 18.145], [1.287, 2.666, 20.103], [7.931, 0.921, 21.981], [7.821, 6.076, 18.267], [3.002, 2.674, 23.785], [3.002, 6.176, 23.789], [8.291, 4.217, 14.539], [0.382, 10.104, 13.276], [2.526, 9.526, 18.193], [5.662, 7.586, 15.755], [2.504, 2.658, 16.261], [0.854, 1.38, 17.964], [8.928, 4.876, 10.253], [4.203, 3.747, 15.818], [9.013, 4.23, 18.055], [1.658, 10.293, 11.094], [9.968, 7.834, 15.834], [9.401, 0.247, 15.217], [0.628, 1.36, 15.939], [0.251, 2.691, 14.345], [7.131, 9.639, 16.423], [5.95, 2.701, 15.493], [9.228, 2.667, 20.037], [5.944, 0.74, 16.029]]}, "structure_after_r2SCAN": {"cell_angstrom": [10.5, 10.5, 29.0], "elements": "O Si Si O O Si Si O O Si O O O O O O Si Si O O O O O Si O O O O O Si O O Si Si Si O O O O O Si O Si O O Si O Si O O O O O O Si Si Si O Si O Si O O O O O Si Si Si O O O O O O O Hf O O Hf Hf O Hf O Hf O O Hf O O O Hf O O Hf O Hf O O Hf O O O O Hf O O O Hf Hf O O O Hf O Hf O Hf O O O Hf O Hf O Hf O O O Hf O O Hf O O Hf O Hf O O O Hf O O Ba O In Ba O O Ba In O O Ba O In O O O O In", "tags": "011101101001001000001100111100000101100011010011010001100011010011011000122121121211212112122221111211222212211222212111211221121211122122112122111111111111111111", "positions_angstrom": [[3.617, 1.126, 7.332], [1.452, 2.582, 13.177], [7.4, 0.624, 11.48], [8.254, 1.205, 10.222], [2.63, 7.328, 5.506], [3.609, 4.673, 12.764], [1.475, 1.229, 10.548], [6.095, 4.151, 5.742], [2.146, 4.052, 13.104], [1.507, 3.139, 6.128], [9.418, 0.23, 5.959], [2.384, 7.904, 10.24], [2.141, 4.634, 5.889], [0.182, 6.115, 5.951], [6.168, 3.033, 10.095], [10.441, 2.784, 5.796], [6.279, 2.517, 5.933], [1.749, 6.162, 6.282], [7.219, 9.412, 6.811], [8.988, 1.961, 7.882], [10.415, 8.106, 11.228], [8.484, 0.55, 12.672], [2.459, 2.173, 5.232], [8.832, 9.543, 6.912], [4.483, 3.481, 12.104], [5.142, 7.706, 11.141], [7.796, 7.491, 10.828], [2.374, 8.403, 12.769], [9.32, 8.074, 6.516], [2.61, 7.685, 8.601], [4.846, 8.746, 6.272], [6.202, 2.205, 7.532], [6.778, 5.261, 6.733], [6.456, 8.317, 10.37], [9.443, 6.507, 6.887], [0.295, 1.24, 9.481], [7.135, 4.072, 12.242], [1.699, 2.822, 7.723], [9.465, 6.393, 8.519], [7.808, 2.2, 5.481], [9.401, 10.03, 13.506], [3.45, 5.801, 11.577], [3.26, 8.761, 6.049], [9.286, 6.04, 12.501], [5.09, 1.649, 5.216], [9.194, 1.832, 6.258], [2.84, 1.727, 9.844], [1.2, 8.943, 11.771], [9.324, 9.931, 8.411], [4.245, 5.147, 14.178], [3.969, 6.852, 8.915], [2.619, 8.9, 7.527], [6.53, 4.688, 8.233], [2.49, 1.366, 13.496], [6.004, 3.11, 11.725], [3.077, 2.262, 8.359], [6.088, 8.315, 7.178], [6.265, 6.781, 6.688], [9.052, 7.494, 11.944], [0.95, 2.281, 11.649], [3.602, 1.123, 5.701], [6.231, 1.538, 12.088], [8.343, 5.433, 6.388], [1.749, 6.509, 7.889], [6.692, 9.784, 10.973], [8.719, 8.548, 13.19], [5.746, 3.326, 8.61], [9.312, 0.907, 9.047], [3.8, 7.003, 10.579], [5.972, 8.356, 8.811], [3.092, 10.142, 5.199], [4.138, 3.494, 8.459], [4.602, 9.849, 14.564], [-0.036, 7.761, 21.404], [0.013, 9.512, 23.358], [9.141, 5.974, 19.355], [1.379, 9.511, 21.883], [1.15, 4.347, 17.825], [3.644, 7.558, 17.522], [6.628, 2.504, 21.902], [10.224, 7.789, 19.277], [5.216, 0.759, 21.413], [7.615, 2.507, 18.242], [1.822, 9.76, 15.675], [9.219, 4.255, 22.994], [1.031, 7.552, 17.659], [8.071, 9.508, 23.424], [10.225, 4.22, 19.268], [3.7, 4.388, 17.521], [7.739, 4.254, 21.615], [3.859, 2.586, 19.437], [6.628, 6.005, 21.902], [2.814, 9.509, 23.418], [8.073, 6.008, 23.424], [1.378, 2.51, 21.881], [8.856, 7.849, 17.702], [4.966, 7.703, 19.291], [1.066, 9.541, 19.589], [1.129, 6.054, 19.778], [6.631, 9.506, 21.897], [9.061, 9.499, 19.543], [6.344, 9.543, 19.674], [5.258, 2.504, 23.374], [5.212, 4.254, 21.415], [1.377, 6.011, 21.883], [2.494, 7.761, 21.599], [3.82, 5.966, 19.581], [7.742, 7.756, 21.61], [9.218, 7.757, 22.993], [5.039, 4.281, 19.298], [6.386, 5.935, 19.734], [5.213, 7.75, 21.415], [8.072, 2.504, 23.427], [9.22, 0.758, 22.992], [5.258, 6.002, 23.374], [2.786, 9.978, 14.0], [-0.038, 4.259, 21.402], [4.822, 0.697, 19.309], [8.645, 0.783, 17.79], [7.793, 6.07, 15.892], [0.015, 2.51, 23.359], [2.356, 2.536, 18.051], [3.862, 9.379, 19.477], [3.961, 4.258, 22.996], [5.257, 9.506, 23.365], [2.38, 5.998, 18.181], [6.352, 4.208, 17.748], [2.496, 0.758, 21.597], [6.354, 2.536, 19.796], [3.961, 7.757, 22.996], [6.339, 7.621, 17.826], [6.112, 0.931, 17.737], [10.138, 0.739, 19.311], [2.492, 4.263, 21.6], [0.014, 6.008, 23.36], [7.586, 9.464, 18.021], [-0.033, 0.764, 21.402], [3.962, 0.757, 22.994], [3.385, 0.72, 17.82], [1.11, 2.512, 19.744], [7.744, 0.757, 21.607], [7.667, 5.922, 17.915], [2.815, 2.509, 23.41], [2.815, 6.011, 23.415], [8.272, 4.001, 14.496], [0.432, 9.902, 12.957], [2.393, 9.359, 17.856], [5.567, 7.433, 15.373], [2.453, 2.517, 15.966], [0.767, 1.158, 17.659], [8.872, 4.712, 10.185], [4.21, 3.564, 15.63], [8.864, 4.056, 17.643], [1.778, 10.208, 10.928], [9.949, 7.575, 15.513], [9.56, -0.119, 15.043], [0.673, 1.144, 15.649], [0.178, 2.558, 14.169], [7.087, 9.476, 16.015], [5.947, 2.555, 15.179], [9.058, 2.509, 19.652], [5.911, 0.574, 15.633]]}, "run_times": ["melt and quench of 2 cells with the learned potential PET-MAD, 64 runs (162 atoms): 2,210 to 11,181 s each on 4 vCPUs (AMD EPYC, Intel Xeon).", "r²SCAN relaxation, 127 runs (162 atoms): 112 to 1,257 s each on 16 vCPUs (AMD EPYC, Intel Xeon).", "HSE06 single point, 4 runs (162 atoms): 539 to 985 s each on 16 vCPUs (AMD EPYC, Intel Xeon)."]}